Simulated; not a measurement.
{"formula": "ScCuAgGa", "space_group": "F-43m", "property": "relaxed structure and formation energy", "method": {"name": "r²SCAN", "program": "dft", "known_error": "On alloys and other crystals with few anions or none in our tests, it missed measured formation enthalpies by 0.05 eV per atom and volumes by 1.5% on average. Its competing phases and elements may have used any of our builds. Put on one zero, their energies agreed within 0.13 meV per atom in nine of ten, but about one magnetic run in fifty ended in another state."}, "notes": ["A learned potential took the relaxation's first steps, and DFT finished it. No distortion of lower symmetry was looked for, except any that an order of spins or orbitals brings, so the crystal may be unstable against one.", "The hull is built from a list of measured and predicted phases of these elements, in the same method. Most of those were relaxed by a learned potential and then loosely by DFT, which in a few left the potential's cell as it was.", "In our tests the cohesive energies of 22 transition metals missed by 0.4 eV per atom on average, and a compound carries its elements' errors in proportion.", "The states at the Fermi level are averaged over about 0.1 eV.", "The formation energy is relative to hcp Sc (ferromagnetic in r²SCAN, unlike the real metal; the moments lower that metal by about 40 meV per Sc atom), fcc Cu, fcc Ag and α-Ga.", "Our list of phases has no other structure of this formula, so none was compared."], "values": {"formation_energy_eV_per_atom": -0.305, "energy_above_hull_meV_per_atom": 116, "cohesive_energy_eV_per_atom": 3.71, "band_gap_eV": 0.0, "states_at_fermi_level_per_eV_per_atom": 0.34, "unenhanced_sommerfeld_coefficient_mJ_per_K2_per_mol_of_atoms": 0.79, "density_g_per_cm3": 7.4, "volume_Å3_per_atom": 16.06, "magnetic_order": "none", "dimensions_of_bonding": 3, "is_polar": false, "nearest_neighbours_Å": {"Cu–Ga": 2.75, "Sc–Ag": 2.75, "Sc–Cu": 2.75}, "neighbours": {"Sc": "4 Cu at 2.75 Å, 4 Ag at 2.75 Å and 6 Ga at 3.18 Å", "Cu": "4 Sc at 2.75 Å, 4 Ga at 2.75 Å and 6 Ag at 3.18 Å", "Ag": "4 Sc at 2.75 Å, 4 Ga at 2.75 Å and 6 Cu at 3.18 Å", "Ga": "4 Cu at 2.75 Å, 4 Ag at 2.75 Å and 6 Sc at 3.18 Å"}, "lowest_mixture_of_other_formulas": [{"formula": "ScCuGa", "space_group": "Imm2", "share_of_atoms": 0.75, "formation_energy_eV_per_atom": -0.561, "structure_is_from": "Alexandria"}, {"formula": "Ag", "share_of_atoms": 0.25}], "energy_above_that_mixture_meV_per_atom": 116}, "structure": {"cell": {"a": 6.357}, "sites": [["Sc", "4a", 0, 0, 0], ["Cu", "4c", 0.25, 0.25, 0.25], ["Ag", "4d", 0.75, 0.75, 0.75], ["Ga", "4b", 0.5, 0.5, 0.5]], "relaxed_in": "r²SCAN", "before_relaxation": {"source": "a calculated one from the Open Quantum Materials Database", "space_group": "F-43m", "cell": {"a": 6.417}, "sites": [["Sc", "4a", 0, 0, 0], ["Cu", "4c", 0.25, 0.25, 0.25], ["Ag", "4d", 0.75, 0.75, 0.75], ["Ga", "4b", 0.5, 0.5, 0.5]]}}, "notes_on_the_results": {"notes": ["No lower state came from starting with parallel spins."]}, "run_times": {"relaxation_and_ground_state": ["The learned potential PET-MAD, first guess at the structure, which DFT may not use (4 atoms): 13 s on 4 vCPUs (AMD EPYC).", "r²SCAN single point, 4 runs (4 atoms): from 5 s (8×8×8 k-mesh, light settings) to 8 s (8×8×8 k-mesh, spin-polarised, light settings) on 4 vCPUs (AMD EPYC), summing to 27 s.", "r²SCAN relaxation, 2 runs (4 atoms, 4 steps): 8 s (9×9×9 k-mesh) and 14 s (15×15×15 k-mesh) on 4 vCPUs (AMD EPYC).", "r²SCAN single point with band energies (4 atoms, 9×9×9 k-mesh, bands at 132 k-points): 10 s on 4 vCPUs (AMD EPYC).", "Together these used 4.8 vCPU-minutes."]}}